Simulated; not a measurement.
{"material": "amorphous B₄₂Si₄₀Al₁₁Zn₇ oxide", "nominal_atomic_percent": {"Al": 4.13, "B": 15.76, "O": 62.48, "Si": 15.01, "Zn": 2.63}, "how_its_cells_were_made": "The learned potential PET-MAD-S 1.6 cooled 6 melts of about 100 atoms (starting temperature 3800 to 4300 K) at 110 to 120 K/ps, with its pressure corrected to DFT's, to 45% of their starting temperature, and then to 300 K in a few ps. VASP, in r²SCAN+rVV10 without spin, then relaxed each glass's atoms and volume at 0 K. Springs kept the hot anions from pairing. So fast a quench leaves more disorder than a real glass has, and the composition may really crystallise or unmix.", "cell": "Number 2 of 6. One cell's values scatter about the glass's.", "atoms_in_the_cell": {"Al": 4, "B": 16, "O": 62, "Si": 15, "Zn": 2}, "structure": {"method": "A learned potential's quench, last relaxed in r²SCAN+rVV10 by our DFT code.", "cubic_cell_side_angstrom": 11.07, "positions_angstrom": {"Al": [[3.26, 1.53, 6.92], [6.02, 4.84, 5.25], [4.84, 2.79, 1.89], [8.58, 3.81, 5.34]], "B": [[2.86, 5.79, 0.16], [8.1, 9.02, 5.1], [4.2, 0.42, 0.27], [2.68, 5.74, 6.97], [7.6, 3.98, 1.43], [10.93, 0.56, 4.76], [3.23, 8.43, 3.37], [9.08, 2.86, 8.04], [4.32, 1.37, 4.24], [6.69, 2.22, 3.98], [8.8, 6.03, 2.46], [8.33, 2.69, 10.4], [3.84, 6.31, 4.74], [3.93, 9.28, 1.3], [8.11, 6.71, 5.82], [0.76, 7.05, 6.21]], "O": [[9.96, 8.77, 8.52], [6.9, 3.41, 4.57], [1.65, 0.36, 1.78], [3.23, 5.57, 5.72], [5.43, 1.88, 3.44], [3.53, 0.22, 10.13], [0.48, 8.52, 10.59], [4.21, 1.76, 5.49], [3.25, 5.06, 8.02], [0.56, 0.06, 8.24], [8.28, 0.02, 1.8], [10.44, 1.14, 0.84], [2.49, 9.03, 8.99], [5.34, 7.03, 9.29], [6.73, 8.47, 10.98], [10.05, 3.96, 4.5], [9.97, 6.21, 3.13], [3.57, 0.55, 3.5], [3.47, 10.97, 7.5], [8.38, 3.24, 9.17], [8.74, 6.94, 7.0], [4.21, 8.53, 2.41], [1.65, 6.59, 7.19], [6.33, 3.56, 1.63], [7.74, 7.7, 4.95], [7.73, 1.39, 3.96], [8.52, 3.06, 6.84], [10.06, 0.22, 3.75], [1.64, 2.1, 6.98], [5.37, 4.39, 9.42], [7.73, 5.44, 5.48], [4.03, 2.56, 8.21], [5.1, 9.61, 9.14], [2.24, 9.38, 3.39], [3.18, 7.44, 4.3], [8.61, 9.47, 6.29], [8.39, 3.5, 0.43], [8.2, 4.81, 2.35], [3.45, 3.57, 2.54], [0.13, 6.11, 5.44], [10.33, 2.33, 8.21], [4.4, 1.72, 0.57], [5.06, 5.92, 4.32], [4.23, 5.65, 0.28], [7.86, 9.84, 4.05], [8.23, 1.31, 10.54], [0.92, 2.87, 2.05], [1.2, 0.46, 4.49], [6.89, 5.89, 11.04], [7.33, 8.61, 8.42], [4.6, 10.45, 1.07], [8.2, 7.15, 1.89], [9.1, 7.42, 10.56], [2.35, 6.68, 10.32], [10.5, 0.96, 5.97], [1.28, 4.98, 3.42], [1.5, 2.1, 10.71], [2.92, 8.89, 0.48], [0.44, 8.34, 6.13], [5.51, 4.31, 6.77], [9.39, 10.03, 10.78], [2.0, 5.07, 0.92]], "Si": [[2.04, 8.25, 10.37], [8.51, 0.08, 3.38], [0.25, 1.37, 7.36], [1.95, 4.1, 2.24], [10.01, 8.7, 10.17], [9.1, 0.37, 0.44], [3.64, 10.21, 8.88], [7.73, 7.24, 0.36], [0.89, 1.62, 1.02], [10.91, 5.27, 4.1], [8.69, 8.47, 7.57], [4.58, 4.11, 8.03], [2.09, 10.99, 3.26], [5.46, 5.74, 10.29], [6.13, 8.44, 9.46]], "Zn": [[0.77, 9.55, 7.42], [3.01, 2.21, 9.78]]}}, "density": {"method": "The volume that VASP's r²SCAN+rVV10 gave after the learned potential's quench.", "known_error": "It was 4% from the measured density (root mean square) in 45 oxide glasses and dense films.", "g_per_cm3": 2.23}, "thermal_conductivity": {"method": "Calculated by the harmonic theory of Allen and Feldman, in r²SCAN+rVV10 without spin, by our plane-wave PAW DFT code. That relaxed the cell's atoms again at its volume, to 0.003 eV/Å, and found its force constants by perturbation theory, at 500 eV and Γ. They were interpolated to 4×4×4 wavevectors, with the long-ranged forces of the Born charges. A mode's diffusivity sums its couplings to the others by the heat flux, and we gave that sum's delta function a Gaussian's standard deviation of 1.7 meV, which is four spacings of the lower half of the modes. The modes have Bose–Einstein statistics, and the structure is frozen at every temperature. Anharmonicity, the long free paths of sound waves, any electrons' heat and a film's interfaces are left out.", "known_error": "It usually reads low, and it failed its check on films. For about 55 bulk oxide glasses at room temperature, it gave a median 0.8 of the measured value, and 0.65 to 1.1 for eight in ten. About a quarter of those were measured as diffusivities, which we multiplied by our own heat capacities. For 19 oxide and nitride films the median was 0.8 too, but that range was 0.5 to 1.6, and it predicted the changes between one laboratory's films no better than assuming none. In–Zn and In–Ga–Zn oxides read 0.45 to 0.75, and no oxide of Hf or Zr could be checked. Other temperatures are nearly unchecked, and the cold values can be much lower still, as Si₃N₄'s was at 100 K.", "cautions": ["Some of these results are doubtful; see the notes after them."], "at_300_k_w_per_m_k": 0.744, "along_x_y_and_z_at_300_k_w_per_m_k": [0.815, 0.764, 0.653], "by_temperature_w_per_m_k": {"100 K": 0.383, "150 K": 0.517, "200 K": 0.615, "250 K": 0.688, "300 K": 0.744, "400 K": 0.826, "500 K": 0.881, "600 K": 0.92}, "notes_on_the_results": {"cautions": ["In this cell, some interpolated modes away from Γ are imaginary, and are left out."]}}, "dielectric_response": {"method": "Perturbation theory in r²SCAN+rVV10 by our DFT code, on a shifted 2×2×2 mesh, with the ions' part from the harmonic modes at Γ. One soft mode can dominate that part in a cell.", "known_error": "These weren't themselves checked against measurements. In 356 oxide cells both constants were a median 2% above those of a method in VASP, whose static constant erred by about 25% against measured oxides. That one was 1.6 to 1.8 times too high for five of nine films with much La or Zr, and only 0.4 to 0.6 of the four highest measured constants, those of Nb₂O₅, SrTa₂O₆, LaLuO₃ and a bismuth borate.", "electronic_dielectric_constant": 2.23, "static_dielectric_constant": 4.42, "mean_born_charges_e": {"Al": 2.75, "B": 2.26, "O": -1.61, "Si": 3.25, "Zn": 1.86}}, "run_times": ["r²SCAN+rVV10 relaxation, perturbation theory with a field and Allen–Feldman sums in our DFT code (99 atoms): 447 s on 16 vCPUs (AMD EPYC)."]}